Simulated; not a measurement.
{"film": "amorphous InGaZnO₄ of low density (4.75 g/cm³)", "defect": "one H in an oxygen vacancy", "method": "Plane-wave PAW DFT in VASP 6.6.1, with the potentials In_d, Ga_d_GW, Zn, O and H, at 450 eV, in a periodic amorphous cell of about 72 metal atoms, made self-consistent at the one k-point (¼, ¼, ¼). Each run begins with a rough one in PBEsol, which in a charged cell gives a BRMIX warning, as it starts from neutral atoms. Every run is a single point at a structure that r²SCAN relaxed in our DFT code, in a cell that a learned potential had quenched. A defect's structure is a minimum from a search about one site. It needn't be the lowest there, nor its charge the stable one. The cell has one defect for about 100 O, and a uniform background cancels any charge. Its O are matched to the perfect film's by the least movement, which also names any vacant site, and a distance from the defect is from the nearest of that site and its H. r²SCAN and LAK are meta-GGAs, and HSE06 is a screened hybrid. A shift is a core electron's binding energy, as XPS sees it, less its element's mean in the perfect cell. An initial-state shift has no hole, and is that of the depth of r²SCAN's 1s level, for the metals too. A shift with the hole comes from the cost in total energy of taking an electron from one atom's O 1s, In 3d, Ga 2p or Zn 2p shell and out of the cell, while the valence electrons relax, without spin, and the atoms and the other core electrons are held. That cost less the 1s level's depth is set against its mean over eight O, or two atoms of that metal, drawn at random from the perfect cell, and the difference is added to the initial-state shift. A defect's cell is aligned with the perfect one on the levels of the half of the atoms that lie furthest from the defect. The atoms described are any hydroxyl's O, the nearest metal to any H on metal and, where electrons are trapped, the nearby metal or pair of metals whose spheres gain most s electrons in r²SCAN. Beside an H, those must also match the metals that hold the electrons in our DFT code. If that leaves no O or no metal, the most changed one is added, which is that within 4 Å whose 1s level the defect moves most, up or down. In, Ga and Zn count as bonded to O within 2.65, 2.35 and 2.5 Å, and to H within 2.45, 2.2 and 2.25, and H to O within 1.3.", "film's_making": "The film is modelled by 8 cubic, periodic and stoichiometric cells of 168 atoms, with no surface and no hydrogen of their own. A learned potential cooled each from a melt, at 10 K/ps from 1,900 to 700 K, in a swollen box that it then released, which left it less dense, with wider voids. r²SCAN relaxed the cells to zero pressure, though a cube keeps a shear stress of about 1 GPa, and aged them: it put a vacancy (neutral, and +2) or a proton at each O, or a hydride beside each metal atom, relaxed, undid that and relaxed again, and kept any form that was over 0.04 eV lower with no O–O or metal–metal bond. A wider search can still find lower ones. A sputtered or ALD film isn't made so, and its structure may differ.", "known_errors": "An initial-state shift can have the wrong sign beside a defect: in our first 450 or so defects, r²SCAN's hole added 0.4 to 1.0 eV at a hydroxyl, and took 0.3 to 1.0 eV from a metal with trapped electrons, 0.2 ± 0.1 from a hydride's metal and 0.1 ± 0.2 from an O beside a vacancy. Beside a charged defect that was alone, with no free carriers, the shifts would be roughly 0.2 eV higher for each positive charge and lower for each negative one, which can be 100% of them, and that isn't added. The few drawn atoms leave the zero of the shifts with a hole unsure by about 0.04 eV, or 8% of a shift of 0.5 eV. In five defects' cells, a cutoff of 600 eV or four k-points moved r²SCAN's shifts by at most 0.01 eV, or 2% of their mean size. Between gases, such shifts were within about 5% of those of PySCF with all electrons, though each metal had only two or three gases. No larger cell was tried, and no second code has repeated a film.", "lab_check": "Against hydroxyls' measured O 1s shifts in eight crystalline hydroxides and oxyhydroxides, r²SCAN's were 14% (0.16 eV) off on average, mostly too small, which passes our bar of 25%. LAK's and HSE06's were 12% off. In amorphous InGaZnO₄, ZnGa₂O₄ and ZnAl₂O₄, seven separations of O 1s from a metal's line, less the same in that metal's own oxide, were 92% (0.23 eV) off in r²SCAN, which misses that bar, though the sources themselves scatter by 0.1 to 0.3 eV. The shifts of metal–metal bonds in GaSe and InSe had the right sign and were 33% too small, but are too few for a test. No shift at a vacancy or a hydride was checked.", "series": "XPS shifts: single H atoms in oxygen vacancies in amorphous InGaZnO₄ of low density (4.75 g/cm³)", "cell": {"name": "cell 4, site 149", "atoms_with_no_defect": "In24 Ga24 Zn24 O96", "side_Å": 13.71, "film's_density_g/cm³": 4.75}, "charge": "−1", "hydrogen_is": "H on metal", "metals_about_the_vacant_site_in_the_perfect_film": "InGaZn", "atoms_within_4_Å_of_the_defect_or_described_below,_by_their_numbers_in_this_cell,_xyz_in_Å": "the vacant site: 1.07 0.04 0.20; H 167: 0.00 0.00 0.00; Ga 35: 0.22 -0.47 -1.49; Zn 61: 0.77 0.77 1.62; In 17: 3.36 0.23 1.11; O 111: 1.83 -0.97 -2.19; O 133: -0.96 -0.03 2.62; O 152: 1.12 -2.67 1.00; O 142: -0.55 0.59 -2.73; O 107: -0.86 -2.05 -1.78; O 143: 0.22 2.59 1.89; Ga 41: 3.56 -0.86 -1.60; In 11: -2.66 -1.79 -0.69; O 85: -3.27 -0.42 0.76; O 126: 4.22 0.73 -0.90; O 104: 3.85 -1.92 -0.08; Zn 57: -0.10 -3.47 -0.27; O 73: -0.95 3.31 -1.04; Ga 31: -2.71 0.47 2.33; O 166: 2.87 -1.15 3.16; O 114: 1.35 0.98 3.77; Zn 70: -0.89 2.46 -2.75; In 14: -1.42 3.39 0.98; In 20: 1.20 -2.61 3.02; Zn 56: 2.63 -3.54 0.11; O 127: -1.93 -3.44 0.30", "about_this_form": ["Its H is bonded as at charge +1, and metals nearby trap the two further electrons. Except in Ga-rich films with no In, such forms nearly always lie over their site's form at +1 in HSE06, even with the Fermi level at the conduction edge."], "atoms": [{"line": "O 1s of atom 152", "is": "the most changed O within 4 Å", "neighbours_(and_how_many_O_each_metal_has)": "Zn at 1.94 Å (4 O), Zn at 1.95 Å (4 O), In at 2.03 Å (5 O)", "from_the_defect_Å": 2.83, "in_the_perfect_film": "Zn at 2.05 Å (4 O), Zn at 2.05 Å (4 O), In at 2.10 Å (5 O), In at 2.21 Å (5 O)", "moved_from_there_Å": 0.44, "initial-state_shift_in_r²SCAN_eV": -0.76, "of_which_the_change_from_the_perfect_film_eV": -1.09, "shift_with_the_hole_eV": {"r²SCAN": -0.96, "LAK": -0.95, "HSE06": -1.03}}, {"line": "Ga 2p of atom 35", "is": "the nearest metal to an H on metal", "neighbours": "O at 1.81, 1.83 and 1.94 Å; H at 1.58 Å; nearest metal Zn at 3.06 Å", "from_the_defect_Å": 1.58, "in_the_perfect_film": "O at 1.79, 1.82, 1.85 and 1.95 Å; nearest metal Zn at 3.12 Å", "moved_from_there_Å": 0.32, "initial-state_shift_in_r²SCAN_eV": 0.24, "of_which_the_change_from_the_perfect_film_eV": -0.02, "shift_with_the_hole_eV": {"r²SCAN": -0.02, "LAK": -0.02, "HSE06": -0.05}}, {"line": "In 3d of atom 17", "is": "a metal with a share of the trapped electrons", "neighbours": "O at 2.15, 2.25, 2.50 and 2.52 Å; nearest metal Zn at 2.70 Å", "from_the_defect_Å": 2.47, "in_the_perfect_film": "O at 2.10, 2.12, 2.14, 2.17 and 2.21 Å; nearest metal Ga at 3.04 Å", "moved_from_there_Å": 1.23, "s_electrons_gained_in_r²SCAN": 0.21, "initial-state_shift_in_r²SCAN_eV": 0.11, "of_which_the_change_from_the_perfect_film_eV": -0.42, "shift_with_the_hole_eV": {"r²SCAN": -0.49, "LAK": -0.44, "HSE06": -0.56}}], "other_atoms_within_4_Å": {"columns": "the atom (and its neighbours), its distance from the defect in Å, its initial-state shift in r²SCAN, and the change in that from the perfect film, in eV", "rows": ["Zn 61 (3 O and 1 H, was 4 O) 1.63 0.67 0.25", "O 111 (Ga2Zn) 2.71 0.07 -0.13", "O 133 (Ga2Zn) 2.79 0.06 -0.21", "O 142 (GaZn2) 2.85 -0.49 -0.24", "O 107 (In2GaZn) 2.85 0.78 -0.16", "O 143 (In2Zn) 3.18 -0.64 -0.35", "Ga 41 (4 O) 3.20 0.06 -0.41", "In 11 (4 O, was 5 O) 3.28 0.64 -0.08", "O 85 (In2Ga) 3.39 0.46 -0.32", "O 126 (In2Ga, was InGaZn) 3.41 -0.34 -0.38", "O 104 (In2GaZn) 3.41 0.15 -0.71", "Zn 57 (4 O) 3.48 -0.01 -0.43", "O 73 (In2Zn) 3.59 -0.55 -0.13", "Ga 31 (4 O) 3.60 0.35 -0.03", "O 166 (In3Ga) 3.66 -0.25 -0.82", "O 114 (In2GaZn) 3.70 -0.15 -0.43", "Zn 70 (4 O) 3.79 -0.74 -0.13", "In 14 (5 O) 3.80 -0.28 -0.19", "In 20 (5 O) 3.87 -0.46 -0.53", "Zn 56 (4 O) 3.91 -0.16 -0.67", "O 127 (In2Zn) 3.95 0.18 -0.09"]}, "initial-state_shifts_in_r²SCAN_of_the_cell's_95_O": {"mean_change_from_the_perfect_film_of_the_13_within_4_Å_eV": -0.39, "greatest_eV": {"here": 0.79, "at_the_same_sites_in_the_perfect_film": 0.94}, "number_over_+0.8_eV": {"here": 0, "at_the_same_sites_in_the_perfect_film": 2}}, "rough_addition_to_the_shifts_beside_the_defect_if_it_were_alone,_with_no_background_or_free_carriers,_as_a_point_charge_in_the_film's_calculated_static_permittivity_eV": -0.31, "mean_seconds_for_one_hole_on_16_vCPUs,_with_the_last_two_starting_from_r²SCAN's_orbitals": {"the start in PBEsol": 282, "r²SCAN": 453, "LAK": 528, "HSE06": 2590}, "run_times": ["r²SCAN ground state, with core levels and field gradients, in VASP, 2 runs (168 atoms): 566 to 738 s each on 16 vCPUs (Intel Xeon).", "single points with a core hole in r²SCAN, then LAK, then HSE06, in VASP, 3 runs (168 atoms): 3,134 to 4,375 s each on 16 vCPUs (AMD EPYC, Intel Xeon).", "LAK ground state, with core levels and field gradients, in VASP (168 atoms): 735 s on 16 vCPUs (Intel Xeon).", "HSE06 ground state, with core levels and field gradients, in VASP (168 atoms): 4,708 s on 16 vCPUs (AMD EPYC)."]}